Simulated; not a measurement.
{"formula": "Cr2GaC", "space_group": "R3m", "property": "magnetic moments under pressure", "method": {"name": "r²SCAN, from cells of slightly less and more volume with the shape and atoms relaxed, at 0 K", "program": "dft", "known_error": "In our tests of r²SCAN on three strongly magnetic metals, the net moment's fall with pressure was within 12% of the measured one in two of them, but three times too small in YFe₂, and in 29 crystals whose d ln m/d ln V was 1 or more, another meta-GGA found no magnetic order in half, and typically differed by a factor of two in the rest."}, "notes": ["r²SCAN can give V, Cr or Mn moments that are too large, or that the real metal lacks, and may then make it far too soft. In one test, on ten metals in which a third or more of the atoms were of those elements and had at least 1 μB, three bulk moduli were 24 to 43% below the measured ones, and the rest within 18%.", "The remaining notes are on the crystal's structure and ground state.", "r²SCAN puts the magnetic metals Cr, Fe and Co too low in energy beside many of their compounds, so one that has been made can seem unstable, most of all where that element is among its competing phases.", "A non-collinear magnetic order, of which none was calculated, may be lower.", "r²SCAN can give a metal moments that are too large, or that the real one lacks, and can choose the wrong order."], "caution": "The crystal's structure or ground state is in some doubt; see the notes after the results.", "values": {"log_moment_slope_with_log_volume": 2.39, "hydrostatic_bulk_modulus_GPa": 143}, "measured": ["Measured on Cr2GaC (MAX 211): bulk modulus 188 GPa (anvil cell compression).", "Measured on Cr2GaC (MAX phase, P63/mmc): bulk modulus 188 GPa."], "structure": {"cell": {"a": 2.866, "c": 19.238}, "sites": [["Cr", "3a", 0, 0, 0], ["Cr", "3a", 0, 0, 0.2167], ["Ga", "3a", 0, 0, 0.4415], ["C", "3a", 0, 0, 0.6086]], "relaxed_in": "r²SCAN", "starting_structure": "a calculated one from the Alexandria database"}, "ground_state": {"method": "r²SCAN", "program": "dft", "energy_above_hull_meV_per_atom": 31, "magnetic_order": "antiferromagnetic"}, "notes_on_the_results": {"notes": ["With 2% less and more volume (steps of 0.02 in ln V), and the shape and atoms relaxed, in the same magnetic order, the pressure changes by +3.00 and −2.70 GPa, which is a bulk modulus of 143 GPa. Each 1% of volume changes a by 0.34% and c by 0.33%.", "The integral of the spin density's size, which is 1.06 μB per atom, changes by −4.87% when squeezed and by +4.71% when stretched, so d ln m/d ln V is 2.39.", "The remaining notes are on the crystal's structure and ground state.", "The crystal lies 31 meV per atom above another structure of this formula, one from the Materials Project in space group P6_3/mmc.", "In its magnetic order, a distortion strains the crystal by up to 0.7% and shifts atoms by up to 0.04 Å, which is averaged out in the structure that is given."]}, "run_times": {"this_property": ["r²SCAN relaxation in a fixed cell, 7 runs (16 atoms, 480 k-points, spin-polarised): from 64 s (2 steps) to 1.8 min (5 steps) on 16 vCPUs (AMD EPYC), summing to 10 min."]}}